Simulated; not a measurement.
{"formula": "PdSb", "space_group": "P6_3/mmc", "property": "phonon-limited electrical resistivity", "method": {"name": "Harmonic phonons and their coupling to the electrons by linear response in PBEsol, with spin–orbit coupling, and then the Boltzmann equation, whose result our own script scales to the converged plasma energy", "program": "dft", "known_error": "In our tests on 16 heavy metals it gave 0.6 to 1.3 times the measured resistivities, and typically 0.85 times."}, "notes": ["The mesh of phonons stands for a supercell 11 Å wide. The electrons' smearing of 0.4 eV, with which the phonons were calculated, can hide a weak charge-density wave. For the sums over the Fermi surface, the phonons and their coupling were interpolated onto a much denser mesh.", "The resistivity that is given without an axis is the inverse of the conductivity's mean over directions, the mean free path is a mean too, and the plasma energy a root mean square.", "In our tests on 19 superconductors, which were without spin–orbit coupling, λ in PBEsol missed the value inferred from experiment by a factor of 1.4 on average.", "It's in PBEsol since we don't run r²SCAN's linear response with spin–orbit coupling."], "caution": "Some of these results are doubtful; see the notes after them.", "structure": {"cell": {"a": 4.11, "c": 5.641}, "sites": [["Pd", "2a", 0, 0, 0], ["Sb", "2c", "1/3", "2/3", 0.25]], "relaxed_in": "r²SCAN", "starting_structure": "a measured one from the Crystallography Open Database"}, "values": {"resistivity_300K_microohm_cm": 15, "resistivity_by_axis_300K_microohm_cm": {"a": 15, "c": 17}, "resistivity_rise_300K_percent_per_K": 0.34, "resistivity_77K_microohm_cm": 3.2, "resistivity_of_8nm_wire_along_best_of_three_axes_300K_microohm_cm": 29, "current_weighted_mean_free_path_300K_nm": 7.4, "drude_lifetime_300K_fs": 7.5, "electronic_thermal_conductivity_by_wiedemann_franz_300K_W_per_m_K": 48, "plasma_energy_eV": 6.6, "plasma_energy_by_axis_eV": {"a": 6.6, "c": 6.4}, "root_mean_square_fermi_speed_1e6_m_per_s": 0.86, "states_of_both_spins_at_fermi_level_per_eV_per_atom": 0.44, "electron_phonon_coupling_lambda": 0.53, "transport_electron_phonon_coupling": 0.58, "phonon_energy_below_which_half_of_the_transport_coupling_lies_meV": 7.9, "phonon_energy_below_which_half_of_the_resistivity_at_77K_lies_meV": 7.3}, "ground_state": {"method": "r²SCAN", "program": "dft", "energy_above_hull_meV_per_atom": 0, "magnetic_order": "none"}, "notes_on_the_results": {"notes": ["The values aren't for the structure given, but for the one to which it relaxes again in PBEsol without spin–orbit coupling, where its volume is 2.3% smaller.", "In μΩ cm, the resistivity is 1207 times the transport coupling, λ_tr, over the square of the plasma energy in eV, times 0.98 for how fully 300 K excites the phonons, and times 0.96 for the rest: the current favours the states that scatter least, and the bands change within kT of the Fermi level. The rise with temperature and the value at 77 K are by Ziman's formula, which at 77 K lay 10 to 80% above the full Boltzmann equation in our tests.", "The wire is a square one along a, the best of three directions at right angles, whose walls scatter every electron diffusely. Wires in other directions may differ: in our two tests on cubic metals, they gave up to 7% more in NiAl, and about twice as much in ReO₃.", "The mean free path isn't scaled to the converged plasma energy, and its convergence with the mesh for the Fermi surface wasn't checked. With an eighth of the points on the mesh for the Fermi surface, the resistivity comes out within 1%, and the wire's differs by under 1%. The full mesh's density of states is within 3% of the converged one. The phonons' own mesh wasn't refined. At q = (0.5, 0, 0) and q = (0.5, 0, 0.5) in the reciprocal axes of the cell that is given, where a distortion would double the primitive cell, the phonons are merely interpolated, so an instability there could be missed."]}, "run_times": {"this_property": ["PBEsol single point (4 atoms, 144 k-points): 3 s on 4 vCPUs (Intel Xeon).", "PBEsol relaxation, 2 runs (4 atoms): 4 s (567 k-points, 5 steps) and 10 s (3,072 k-points, 4 steps) on 4 vCPUs (Intel Xeon).", "PBEsol+SOC DFPT electron–phonon coupling with its ground state, Boltzmann resistivity and Eliashberg equations (4 atoms, 486 k-points, 18-point q-mesh, 9,216-point fine k- and q-mesh): 12 min on 60 vCPUs (AMD EPYC).", "Together these used 12 vCPU-hours."]}}